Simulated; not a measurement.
{"formula": "La2Bi2O7", "space_group": "Fd-3m", "property": "electron–phonon coupling and superconductivity", "method": {"name": "An attempt at harmonic phonons and their coupling to the electrons by linear response in PBEsol, with spin–orbit coupling", "program": "dft", "known_error": "In our tests on 11 heavy superconductors it gave 0.4 to 3.4 times the measured transition temperatures, and typically 0.8 times."}, "notes": ["The second relaxation has no spin–orbit coupling.", "It's in PBEsol since we don't run r²SCAN's linear response with spin–orbit coupling."], "caution": "The crystal's structure or ground state is in some doubt; see the notes after the results.", "values": {"electron_phonon_coupling_lambda": null, "superconducting_temperature_K": null}, "structure": {"origin_choice": 2, "cell": {"a": 11.169}, "sites": [["La", "16c", 0, 0, 0], ["Bi", "16d", 0.5, 0.5, 0.5], ["O", "8a", 0.125, 0.125, 0.125], ["O", "48f", 0.409, 0.125, 0.125]], "relaxed_in": "r²SCAN", "starting_structure": "a calculated one from the Materials Project"}, "ground_state": {"method": "r²SCAN", "program": "dft", "energy_above_hull_meV_per_atom": 59, "magnetic_order": "none"}, "notes_on_the_results": {"notes": ["No value is given. In PBEsol it has an imaginary harmonic phonon, of 38.7i meV at Γ. The crystal may distort, or be held by its atoms' own motion, or the functional may be wrong. Over the three modes of that frequency, O has 100% of the atoms' mean square displacement. Of the mean square motion between O and its nearest neighbours (La and Bi), 48% is along the bonds and the rest across them. For the linear response, the crystal was first relaxed again in PBEsol, where its volume is 1.5% smaller.", "The remaining notes are on the crystal's structure and ground state.", "Learned potentials relaxed some other structures of this formula and put them higher, and DFT didn't calculate them, so one may still be lower.", "By the formula's charges, its Bi has a partly filled s shell, so in the real crystal those ions may split into two valences and open a gap. In our tests BaBiO₃, SrBiO₃ and BiO₂ were metals with one Bi site, but had gaps in lower forms with two."]}, "run_times": {"this_property": ["PBEsol single point, 2 runs (22 atoms): 8 s (3×3×3 k-mesh) and 16 s (7×7×7 k-mesh) on 4 vCPUs (AMD EPYC).", "PBEsol relaxation (22 atoms, 5×5×5 k-mesh, 5 steps): 7 s on 16 vCPUs (AMD EPYC).", "PBEsol+SOC DFPT electron–phonon coupling with its ground state, Boltzmann resistivity and Eliashberg equations, stopped early after an imaginary phonon (22 atoms, 108 k-points, 4-point q-mesh): 7.1 min on 60 vCPUs (AMD EPYC).", "Together these used 7.2 vCPU-hours."]}}